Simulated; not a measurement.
{"formula": "Na2Ag2NiCl6", "space_group": "C2/m", "property": "Bader charges", "method": {"name": "r²SCAN+U+rVV10 (U = 2.4 eV on Ni), with Bader's analysis of the density", "program": "our DFT code", "known_error": "In our tests on over 100 crystals, our DFT code's and VASP's mean charges of an element differed by 0.01 e in the median, and by about 0.3 e at most, in perchlorates, where our DFT code's match a calculation with all the electrons."}, "notes": ["A Bader charge is not an oxidation state: in a salt it's usually smaller, and in an alloy it also counts how the atoms share the space.", "Our own script averages the atoms' charges, and gives any maximum of the density on a bond between two like atoms of a non-metal or metalloid to those atoms.", "The remaining notes are on the crystal's structure and ground state.", "In our tests on five chlorides and bromides, the gap in r²SCAN with a U was up to 1.5 eV too narrow.", "r²SCAN+U+rVV10 can choose the wrong magnetic order, or give one to a crystal that really has none."], "caution": "The crystal's structure or ground state is in some doubt; see the notes after the results.", "values": {"mean_charges_e": {"Na": 0.87, "Ag": 0.62, "Ni": 1.17, "Cl": -0.69}, "mean_basin_volumes_Å3": {"Na": 8.7, "Ag": 19.3, "Ni": 10.5, "Cl": 27.8}}, "structure": {"cell": {"a": 6.714, "b": 11.36, "c": 6.539, "beta": 109.95}, "sites": [["Na", "4g", 0, 0.335, 0], ["Ag", "4h", 0, 0.1788, 0.5], ["Ni", "2a", 0, 0, 0], ["Cl", "4i", 0.2171, 0, 0.777], ["Cl", "8j", 0.2278, 0.1527, 0.2373]], "relaxed_in": "r²SCAN+U+rVV10 (U = 2.4 eV on Ni)", "starting_structure": "a calculated one from the Alexandria database"}, "ground_state": {"method": "r²SCAN+U+rVV10", "program": "our DFT code", "energy_above_hull_meV_per_atom": 40, "magnetic_order": "antiferromagnetic"}, "notes_on_the_results": {"notes": ["The remaining notes are on the crystal's structure and ground state.", "The crystal's relaxation moved far from the starting structure."]}, "run_times": {"this_property": ["Our DFT code, r²SCAN+U+rVV10 single point with Bader charges (22 atoms, 96 k-points, spin-polarised): 53 s on 16 vCPUs (Intel Xeon)."]}}